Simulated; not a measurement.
{"formula": "KSnPS4", "space_group": "P2_1/c", "property": "point defect", "of": {"defect": "interstitial S"}, "method": {"name": "r²SCAN supercell at one k-point, searched from several starting structures in PBEsol, corrected for its size, and set against HSE06's band edges", "program": "VASP 6.6.1, with our DFT code for the band edges and the permittivity, and pydefect 0.10.1 for the correction", "known_error": "This sort of defect wasn't checked systematically, but donors' levels deeper than 0.1 eV were 0.4 eV from measured ones on average, and anion vacancies' 0.6 eV; formation energies were 0.5 eV off for Schottky and Frenkel pairs, nearly all in halides, and a like calculation of neutral oxygen vacancies was 0.8 eV off."}, "notes": ["Charges from +2 to −2 were calculated, in a supercell of 56 atoms whose images lie 11.1 Å apart. There, at one mean-value k-point, away from Γ, VASP relaxed 16 defect structures with PBEsol, and then, with r²SCAN, the best at each charge that the defect held. A relaxation stops, often at its first step in the second functional, once it is predicted to gain under 4 meV more in the first or 8 meV in the second, and that gain is counted. One that runs out of steps may have up to 50 meV left. The size correction (after Kumagai and Oba) uses a static permittivity of 7 to 31 by axis.", "Only its likeliest places were calculated, so a lower one may have been missed. Only the nearest neighbours are listed, so longer bonds may be left out. HSE06 often makes so wide a gap too narrow, by a few tenths of an eV or, in the widest, by over 2 eV, so levels may lie further from one edge or both than is given, and one just inside the true gap may be missed. The edges' error also passes into the formation energies of charged states, and of those with a shallow or localised carrier.", "The remaining notes are on the crystal's structure and ground state.", "The gap in r²SCAN is typically 20 to 30% too narrow, by our tests."], "caution": "Some of these results are doubtful; see the notes after them.", "values": {"host_band_gap_eV": 2.56, "stable_charges": [0, -2], "further_charges_may_be_stable": true, "transition_levels": [{"charges": "0/-2", "above_valence_band_eV": 1.85, "below_conduction_band_eV": 0.71}], "formation_energy_with_fermi_level_at_valence_band_top_eV": {"0": 0.68, "-2": 4.38}, "formation_energy_with_fermi_level_in_mid_gap_eV": 0.68, "growth_for_these_energies": {"favours_the_defect": "most", "chemical_potentials_from_elements_at_0_K_eV": {"S": -0.28}, "in_equilibrium_with": ["solid SnS₂ from the Materials Project", "solid K₂P₂S₆ from the Materials Project"]}, "opposite_growth": {"chemical_potentials_from_elements_at_0_K_eV": {"S": -0.56}, "in_equilibrium_with": ["elemental P", "solid K₄P₂S₆ from the Materials Project", "solid SnS from the Materials Project"], "adds_to_formation_energy_eV": 0.27}}, "structure": {"cell": {"a": 6.928, "b": 12.227, "c": 11.417, "beta": 128.96}, "sites": [["K", "4e", 0.1074, 0.1049, 0.3716], ["Sn", "4e", 0.299, 0.6285, 0.6148], ["P", "4e", 0.3437, 0.1621, 0.1336], ["S", "4e", 0.1293, 0.2354, 0.6458], ["S", "4e", 0.127, 0.0833, 0.9276], ["S", "4e", 0.3886, 0.75, 0.8494], ["S", "4e", 0.4911, 0.5466, 0.1963]], "relaxed_in": "r²SCAN", "starting_structure": "a measured one from the Crystallography Open Database"}, "ground_state": {"method": "r²SCAN", "program": "our DFT code", "energy_above_hull_meV_per_atom": 0, "magnetic_order": "none"}, "notes_on_the_results": {"notes": ["Aligned by the mean electrostatic potential, HSE06's valence-band top lies 0.25 eV below r²SCAN's, and its conduction-band bottom 0.19 eV above r²SCAN's, whose gap is 2.12 eV with the supercell's settings. These values leave out spin–orbit coupling, which narrows the ground state's gap by 0.02 eV. Unless it is said below, a deep level stays put while those edges move, so its depth changes by that edge's shift.", "The level (0/−2) takes more than one electron at once (negative U), and there the charge −1 lies 0.37 eV higher with its hole self-trapped (and its self-interaction taken out).", "At a charge of −2, it has 1 P at 2.29 Å, 2 Sn at 2.69 Å and 1 K at 3.20 Å. At a charge of 0, it has 1 S at 2.03 Å, and one S atom has moved 0.9 Å away from it. At a charge of +2, it has 1 S at 2.04 Å, and one S atom has moved 0.7 Å towards it.", "From its element at 0 K, whatever else that would form, it costs 0.28 eV less.", "The following capture's numbers are only for information, and aren't settled, since one of its two states is never stable. At a charge of −1 the defect can capture an electron from the conduction-band bottom, which frees 1.08 eV. The atoms then move, by 9.9 amu^½ Å in mass-weighted distance, and give 0.60 eV to phonons, so the emission peaks at 0.48 eV. Of that relaxation, 0.23 eV is the correction for the cell's size, mostly for the ions' polarisation beyond it. The motion and its forces are only those within the cell. By the forces that set off that motion, the phonons' mean energy is 31 meV, and so the Huang–Rhys factor is 19. That makes the band 0.32 eV wide at half its height in the cold, and 0.44 eV at 300 K. The two states' parabolas cross 0.10 eV up, which is the classical barrier to capture without light. Any error in HSE06's gap passes into these energies. This capture is at the level (−1/−2), 1.48 eV above the valence-band top and 1.08 eV below the conduction-band bottom. That isn't among the levels above, since the state at a charge of −1 misses being stable by 0.37 eV where it comes nearest. In that state the hole traps itself. It is shared by two S, which close from 2.94 to 2.62 Å and hold 43% and 19% of its orbital. A bond breaks between one P and one S, which part from 2.29 to 3.38 Å.", "At a charge of +2 and −2 at least one starting structure didn't settle, or rearranged the whole cell, and is left out.", "At a charge of +2, but for the move of the valence-band top to HSE06's, holes are bound hardly more deeply than in the perfect crystal, if at all, and may lie on the host. So that charge isn't counted. Whether a charge more positive than 0 is stable isn't known, since that turns on an energy that this method can't give.", "These numbers aren't settled, and are only for information. With the Fermi level at the valence-band top, the formation energy came out at −0.13 eV at a charge of +2 and 0.37 eV at +1. Counted from the valence-band top, the runs put the level (+2/0) at 0.41 eV.", "With the Fermi level at the valence-band top, the formation energy is 2.90 eV at a charge of −1. By these runs that charge is never stable.", "With the Fermi level less than 0.37 eV below the conduction-band bottom its energy is below zero, so it would form until it had pushed the Fermi level back.", "The remaining notes are on the crystal's structure and ground state.", "Its volume ends 8% larger than in the measured structure from which it began, which is beyond the usual error."]}, "run_times": {"this_property": ["Our DFT code, r²SCAN single point (28 atoms, 12 k-points): 18 s on 4 vCPUs (Intel Xeon 6975P-C).", "Our DFT code, HSE06 single point with band energies (28 atoms, 12 k-points, bands at 1 k-point): 3.4 min on 32 vCPUs (Intel Xeon).", "Our DFT code, r²SCAN single point with band energies (28 atoms, 45 k-points, bands at 4 k-points): 25 s on 4 vCPUs (AMD EPYC 9R45).", "Our DFT code, r²SCAN DFPT Γ-point phonons, permittivity and Born charges with their ground state (28 atoms, 24 k-points, further k-points of its own for the field's response): 8 s on one H100 GPU.", "Our DFT code, r²SCAN DFPT Γ-point phonons with their ground state (28 atoms, 84 k-points): 4.1 min on 16 vCPUs (AMD EPYC).", "pydefect, finite-size charge corrections, 28 runs: 2 to 7 s each on 4 vCPUs, summing to 90 s.", "Its runs, timed or not, include those on the perfect crystal, and any on an element, but not those behind its hull of competing phases."]}}